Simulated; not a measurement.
{"step": "cyclo[CH(O)CHCH2CHCHCH]* + O* → cyclo[CH(O)CHCHCHCHCH]* + OH*", "face": "Ir(111)", "about": "Part of a network of reactions for the thermal atomic layer deposition of Ir on itself. The slab was cut from the crystal at rev-vdW-DF2's lattice (a = 3.859 Å), and is 11.1 Å thick, with its lowest 67% of atoms held. In rev-vdW-DF2's tests of this slab with Cl, CO and an adatom, a finer k-mesh than the energies' moved an energy of adsorption by up to 0.02 eV (1.0%), a wider cell (where the site was the same) by 0.05 eV (2.3%), and more held layers by 0.06 eV (2.9%), where the percentages are of those energies' mean size.", "method": "Plane-wave PAW DFT in our DFT code. rev-vdW-DF2 made the structures and vibrations, from starts that learned potentials proposed, and r²SCAN+rVV10, optB88-vdW and RPBE are single points on those structures. optB88-vdW is close kin to rev-vdW-DF2, so their agreement shows little, and RPBE has no dispersion, so it binds large fragments too weakly. A star marks what is adsorbed. Each fragment is alone in its cell on a clean face, where a film that grows is crowded and rough. Energies are electronic, with no zero-point energy unless they say so. The slab is Ir96, with its lowest 64 atoms held, in a cell of 1.03 nm² by 27.5 Å, with a dipole correction. Its k-mesh is 2×2 shifted for structures and 3×3 shifted for energies, which are extrapolated from a Gaussian smearing of 0.2 eV. Each energy had a search for lower electronic states. rev-vdW-DF2's also tested for a magnet, and the other methods have spin only where it found one. Wavenumbers are with the slab held still, so by the reduced mass the stretch of a bond to one of its atoms is too low, by up to about half where that atom is much the lighter. Reactants and products are each at their lowest found, and apart, from runs that aren't among those timed here. Atoms count as bonded within 1.22 times the sum of their covalent radii plus 0.1 Å, and hollows of different stacking aren't told apart.", "search": "The learned potential PET-MAD began 18 scans and 40 guesses with the bonds half made, and refined the lowest, which it also tried at 24 other places. Another learned potential climbed from 32 copies of the lowest tops. DFT tried 3 of the lowest paths, and a lower one may exist. Moves between sites and conformers are taken to be faster than the step. One calculator jumped between all these structures, which is the likely cause of any warning on its trajectory's energy.", "known_errors": ["Against 15 barriers of small molecules on Ru, Rh, Ir and NiAl, derived from measurements (three are those of functionals that match molecular beams, one of them RPBE), the mean absolute error was 0.41 eV (46% of the mean size) in rev-vdW-DF2, 0.50 (55%) in r²SCAN+rVV10, 0.35 (39%) in optB88-vdW and 0.16 (18%) in RPBE. On average rev-vdW-DF2 put the 7 from the gas 0.56 eV (77%) too low, the 5 splittings on the surface 0.29 eV (31%) too low and the 3 recombinations 0.28 eV (22%) too high. In rev-vdW-DF2, 29 differences between them of over 0.2 eV (0.87 on average) were 58% off, and 86% had the right sign. So rev-vdW-DF2 missed our pass mark (0.2 eV and 25%, with differences under 50% off and 85% right in sign). RPBE met it. Trends between faces are barely tested. No measured case had a halogen, a precursor or a large ligand, or was on Mo or a silicide.", "A random 162 steps were searched again on PET-MAD alone, about three times as hard and from another seed. In rev-vdW-DF2 its top was over 0.1 eV lower (about 14% of a typical barrier) in 24, and that much higher in 11. Only 10 of the lower ones were converged saddles that lead to the products, and those were at most 0.5 eV lower.", "As a test of the program alone, VASP made r²SCAN+rVV10 single points on the same structures for 1099 steps of smaller fragments without spin. Its barriers differed from our DFT code's by a mean 0.004 eV (0.6% of their mean size), and by at most 0.03."], "outcome": "The top is a saddle that was converged on DFT's forces, with a negative curvature along its mode. DFT relaxations from its two sides gave the structures before and after it. Those could stop at 0.05 eV/Å, so either may be a shelf and no true minimum.", "top_above_the_reactants_eV": {"rev-vdW-DF2": 1.57, "r²SCAN+rVV10": 1.69, "optB88-vdW": 1.59, "RPBE": 1.62, "range": "0.12 eV, 7% of their mean size (0.12 eV without RPBE)"}, "reaction_energy_eV": {"rev-vdW-DF2": -0.03, "r²SCAN+rVV10": -0.09, "optB88-vdW": 0.02, "RPBE": -0.01, "range": "0.11 eV, of values near zero (0.11 eV without RPBE)", "signs": "too near zero to tell"}, "rates": {"about": "By transition-state theory, at kT/h over the highest in free energy of the top and the two sides, with no tunnelling, diffusion or count of equivalent paths. Where two fragments meet, a constant is per site, and is to be multiplied by both coverages. The adsorbate's atoms vibrate harmonically on a rigid slab, with imaginary modes and those under 50 cm⁻¹ raised to that, which understates the entropy of what is loosely bound.", "°C": [200, 300, 400], "forward": {"rev-vdW-DF2_zero_point_change_to_the_top_eV": -0.18, "rev-vdW-DF2_prefactor_over_the_top_at_300_°C_per_s": "1.5e+13", "log10_rate_constant_per_s": {"rev-vdW-DF2": [-1.7, 1.0, 2.9], "r²SCAN+rVV10": [-3.0, -0.1, 2.0], "optB88-vdW": [-1.9, 0.8, 2.7], "RPBE": [-2.2, 0.5, 2.5], "range": [1.3, 1.1, 0.9], "range_without_RPBE": [1.3, 1.1, 0.9]}}, "backward": {"rev-vdW-DF2_zero_point_change_to_the_top_eV": -0.18, "rev-vdW-DF2_prefactor_over_the_top_at_300_°C_per_s": "6.7e+12", "log10_rate_constant_per_s": {"rev-vdW-DF2": [-2.3, 0.4, 2.3], "r²SCAN+rVV10": [-4.2, -1.2, 0.9], "optB88-vdW": [-1.9, 0.7, 2.5], "RPBE": [-2.6, 0.2, 2.1], "range": [2.3, 1.9, 1.6], "range_without_RPBE": [2.3, 1.9, 1.6]}}}, "in_rev-vdW-DF2": {"apart": {"cyclo[CH(O)CHCH2CHCHCH]*": "O to 1 Ir; C to 1 Ir (×4)", "O*": "O to 3 Ir", "OH*": "O to 2 Ir", "cyclo[CH(O)CHCHCHCHCH]*": "O to 1 Ir; C to 1 Ir (×5)"}, "along_the_path": {"before": {"eV_against_the_top_on_the_structures_mesh": -1.52, "parting_C10–H12_Å": 1.1, "forming_H12–O15_Å": 2.51, "bonded": "O to 1 Ir; C to 1 Ir (×4); O to 3 Ir"}, "top": {"eV_against_the_top_on_the_structures_mesh": 0.0, "parting_C10–H12_Å": 1.46, "forming_H12–O15_Å": 1.15, "bonded": "O to 1 Ir; C to 1 Ir (×4); O to 2 Ir"}, "after": {"eV_against_the_top_on_the_structures_mesh": -1.54, "parting_C10–H12_Å": 4.17, "forming_H12–O15_Å": 0.98, "bonded": "O to 1 Ir; C to 1 Ir (×5); O to 2 Ir"}}, "at_the_top": {"bonds_to_the_slab_Å": {"O1–Ir(s)": [1.99], "C4–Ir(s)": [2.1], "C6–Ir(s)": [2.24], "C8–Ir(s)": [2.28], "C13–Ir(s)": [2.17], "O15–Ir(s)": [2.12, 2.12]}, "own_bonds_Å": {"O1–C2": 1.4, "C2–C4": 1.53, "C4–C6": 1.49, "C6–C8": 1.44, "C8–C10": 1.46, "C2–C13": 1.55, "C10–C13": 1.47, "H12–O15": 1.15}, "bader_charge_e": -1.07, "bader_charges_e": {"O1": -0.92, "C2": 0.56, "C4": -0.1, "C6": -0.09, "C8": -0.06, "C10": -0.13, "C13": -0.1, "O15": -0.89}, "work_function_eV": {"clean": 5.75, "with_it": 4.76}, "d_band_centre_of_the_bonded_atoms_when_clean_eV": -2.13, "largest_move_of_a_slab_atom_Å": 0.26, "wavenumbers_cm-1": "1233i 131 143 151 213 273 309 377 388 406 427 458 475 535 556 559 667 783 807 844 877 901 915 947 978 994 1020 1036 1058 1082 1122 1163 1247 1258 1271 1290 1325 1349 1391 2809 2939 2968 2974 3005 3063", "structure_Å": "O1 0.00 0.00 2.06; C2 -1.19 -0.54 2.56; H3 -1.08 -0.53 3.67; C4 -1.49 -1.97 2.10; H5 -0.81 -2.69 2.58; C6 -2.91 -2.41 2.20; H7 -3.07 -3.46 2.49; C8 -3.99 -1.49 2.47; H9 -4.90 -1.91 2.90; C10 -3.67 -0.10 2.76; H11 -4.01 0.26 3.74; H12 -4.54 0.92 2.20; C13 -2.39 0.38 2.21; H14 -2.16 1.40 2.53; O15 -5.11 1.67 1.54; Ir(s) 0.13 0.25 0.09; Ir(s) -1.22 -2.12 0.02; Ir(s) -3.97 -2.07 0.26; Ir(s) -2.59 0.31 0.05; Ir(s) -5.38 0.28 -0.04; Ir(s) -3.97 2.63 0.03"}}, "run_times": ["a search for a fragment's poses with the learned potential PET-MAD (110 atoms): 989 s on 16 vCPUs (AMD EPYC).", "a search for a step's saddles with the learned potential PET-MAD (111 atoms): 1,624 s on 16 vCPUs (AMD EPYC).", "rev-vdW-DF2 search for a saddle and its ends in our DFT code, with the learned potential PET-MAD choosing the steps (111 atoms): 1,933 s on 16 vCPUs (AMD EPYC).", "rev-vdW-DF2 relaxation of a slab in our DFT code (96 atoms): 58 s on 16 vCPUs (AMD EPYC).", "rev-vdW-DF2 single point on a slab in our DFT code, with a search for lower electronic states, 3 runs (96 to 111 atoms): 30 to 693 s each on 16 vCPUs (AMD EPYC).", "r²SCAN+rVV10 single point on a slab in our DFT code, with a search for lower electronic states, 2 runs (96 to 111 atoms): 206 to 401 s each on 16 vCPUs (AMD EPYC, Intel Xeon).", "optB88-vdW single point on a slab in our DFT code, with a search for lower electronic states, 2 runs (96 to 111 atoms): 52 to 102 s each on 16 vCPUs (AMD EPYC).", "RPBE single point on a slab in our DFT code, with a search for lower electronic states, 2 runs (96 to 111 atoms): 39 to 87 s each on 16 vCPUs (AMD EPYC).", "searches for saddles and their ends with a learned potential, and not DFT (111 atoms): 11 s on one shared H100.", "rev-vdW-DF2 force constants of an adsorbate by finite differences in our DFT code, 3 runs (111 atoms): 972 to 1,107 s each on 16 vCPUs (AMD EPYC)."]}